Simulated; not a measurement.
{"formula": "Li2O2", "space_group": "P-62m", "property": "infrared spectrum", "method": {"name": "r²SCAN, from the harmonic vibrations at Γ and the Born charges", "program": "dft", "known_error": "In our tests of r²SCAN on 200 measured infrared and Raman lines of 41 crystals, half of the frequencies were within 1.6% and nine in ten within 7%, soft ones worst, but no intensity was compared with a measurement."}, "notes": ["By symmetry, the optical modes are 4A1′ + 5E″, seen in Raman spectra alone; 3A2″, seen in infrared spectra alone; 6E′, seen in both Raman and infrared spectra; and A1″ + 3A2′, seen in neither.", "Only a few kinds of bond are examined in naming a mode's motion, so it may also stretch others.", "The lines are at their harmonic, transverse frequencies. Stability away from Γ wasn't calculated. Intensities are areas, averaged over directions and for a mole of the formula as it's written. A relative one has the largest as 100, and is null where symmetry forbids the line. Brackets give the direction of the field that is absorbed. Only the main shares of the kinetic energy are given.", "The remaining notes are on the crystal's structure and ground state.", "The gap in r²SCAN is typically 20 to 30% too narrow, by our tests."], "caution": "Some of these results are doubtful; see the notes after them.", "values": {"infrared_active_lines": 9, "strongest_line_cm-1": 284, "its_intensity_km_per_mol": 410, "total_intensity_km_per_mol": 1308, "highest_polar_longitudinal_frequency_cm-1": 686, "lines": [{"frequency_cm-1": 107, "symmetry": "A1″", "relative_intensity": null, "raman_active": false, "kinetic_energy": "O 100%", "motion": "shifts O₂ groups"}, {"frequency_cm-1": 120, "symmetry": "A2″ (∥ c)", "relative_intensity": 0, "raman_active": false, "kinetic_energy": "O 100%", "motion": "shifts O₂ groups"}, {"frequency_cm-1": 209, "symmetry": "E″", "relative_intensity": null, "raman_active": true, "kinetic_energy": "O 99%", "motion": "turns O₂ groups"}, {"frequency_cm-1": 284, "symmetry": "A2″ (∥ c)", "relative_intensity": 100, "raman_active": false, "kinetic_energy": "Li 70%, O 30%"}, {"frequency_cm-1": 321, "symmetry": "E″", "relative_intensity": null, "raman_active": true, "kinetic_energy": "Li 58%, O 42%"}, {"frequency_cm-1": 337, "symmetry": "E′ (⊥ c)", "relative_intensity": 32, "raman_active": true, "kinetic_energy": "Li 68%, O 32%"}, {"frequency_cm-1": 337, "symmetry": "E″", "relative_intensity": null, "raman_active": true, "kinetic_energy": "O 88%", "motion": "turns O₂ groups"}, {"frequency_cm-1": 346, "symmetry": "E′ (⊥ c)", "relative_intensity": 8, "raman_active": true, "kinetic_energy": "O 86%", "motion": "shifts O₂ groups"}, {"frequency_cm-1": 352, "symmetry": "A2′", "relative_intensity": null, "raman_active": false, "kinetic_energy": "Li 99%"}, {"frequency_cm-1": 355, "symmetry": "A1′", "relative_intensity": null, "raman_active": true, "kinetic_energy": "Li 99%"}, {"frequency_cm-1": 358, "symmetry": "E′ (⊥ c)", "relative_intensity": 33, "raman_active": true, "kinetic_energy": "O 75%, Li 25%", "motion": "shifts O₂ groups"}, {"frequency_cm-1": 374, "symmetry": "E″", "relative_intensity": null, "raman_active": true, "kinetic_energy": "Li 53%, O 47%"}, {"frequency_cm-1": 384, "symmetry": "E″", "relative_intensity": null, "raman_active": true, "kinetic_energy": "Li 76%, O 24%"}, {"frequency_cm-1": 424, "symmetry": "E′ (⊥ c)", "relative_intensity": 32, "raman_active": true, "kinetic_energy": "Li 93%"}, {"frequency_cm-1": 435, "symmetry": "E′ (⊥ c)", "relative_intensity": 89, "raman_active": true, "kinetic_energy": "Li 80%, O 20%"}, {"frequency_cm-1": 493, "symmetry": "E′ (⊥ c)", "relative_intensity": 24, "raman_active": true, "kinetic_energy": "Li 90%"}, {"frequency_cm-1": 527, "symmetry": "A2″ (∥ c)", "relative_intensity": 0, "raman_active": false, "kinetic_energy": "Li 100%"}, {"frequency_cm-1": 571, "symmetry": "A2′", "relative_intensity": null, "raman_active": false, "kinetic_energy": "Li 100%"}, {"frequency_cm-1": 572, "symmetry": "A1′", "relative_intensity": null, "raman_active": true, "kinetic_energy": "Li 99%"}, {"frequency_cm-1": 863, "symmetry": "A2′", "relative_intensity": null, "raman_active": false, "kinetic_energy": "O 99%", "motion": "stretches O–O"}, {"frequency_cm-1": 864, "symmetry": "A1′", "relative_intensity": null, "raman_active": true, "kinetic_energy": "O 100%", "motion": "stretches O–O"}, {"frequency_cm-1": 895, "symmetry": "A1′", "relative_intensity": null, "raman_active": true, "kinetic_energy": "O 99%", "motion": "stretches O–O"}]}, "structure": {"cell": {"a": 5.306, "c": 3.953}, "sites": [["Li", "3f", 0.311, 0, 0], ["Li", "3g", 0.6449, 0, 0.5], ["O", "2e", 0, 0, 0.3097], ["O", "4h", "1/3", "2/3", 0.1917]], "relaxed_in": "r²SCAN", "starting_structure": "a guess, made by putting other elements into another crystal's structure, and relaxing or resizing it with learned potentials"}, "ground_state": {"method": "r²SCAN", "program": "dft", "energy_above_hull_meV_per_atom": 14, "magnetic_order": "none"}, "notes_on_the_results": {"notes": ["The second strongest line, at 435 cm⁻¹, is 89% as strong as the strongest, so a small error could make them change places.", "The Born charges, as means over directions and each element's atoms, are 1.04 for Li and −1.04 for O.", "The remaining notes are on the crystal's structure and ground state.", "The crystal lies 14 meV per atom above another structure of this formula, one from the Materials Project in space group P6_3/mmc."]}, "run_times": {"this_property": ["r²SCAN DFPT Γ-point phonons, permittivity and Born charges with their ground state (12 atoms, 150 k-points, further k-points of its own for the field's response): 25 s on 16 vCPUs (AMD EPYC)."]}}